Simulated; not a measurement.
{"formula": "MoP2O8", "space_group": "P2_12_12", "property": "second-order optical susceptibility", "method": {"name": "r²SCAN perturbation theory to third order, for the electrons at low frequency with the ions held, on the structure from r²SCAN+rVV10", "program": "The DFT code, with our own scripts for the figures over directions", "known_error": "In our tests on 17 crystals with gaps over 1.5 eV in r²SCAN, a main entry was typically 15% from the one measured with infrared light and at worst 3 times it, in NaNO₂, and small entries were far rougher."}, "notes": ["The response has local fields but no excitons, and keeps r²SCAN's own gap, which is about 4.0 eV on its k-mesh, though a mesh can miss the band edges.", "d is half of χ⁽²⁾, in Voigt's notation with x, y and z along a, b and c. Symmetry, and Kleinman's at low frequency, gives the entries that aren't listed, and all change sign in the inverted crystal.", "A powder's d is Kurtz and Perry's root mean square over orientations, which ignores phase matching. The largest d is a size, without its sign.", "Miller's ratio is the powder's d over the cube of the mean linear susceptibility.", "The remaining notes are on the crystal's structure and ground state.", "In a wide-gap oxide of Ti, V, Nb, Ta, Mo or W, the gap in r²SCAN+rVV10 is typically 0 to 15% below the measured edge of absorption, by our tests."], "values": {"powder_d_pm_per_V": 0.75, "largest_d_with_pump_and_harmonic_polarised_alike_pm_per_V": 1.03, "light_polarised_for_that_d": "at θ = 55° from z and φ = 45° from x", "d_pm_per_V": {"d14": 0.89}, "refractive_indices_for_light_polarised": {"along a": 1.712, "along b": 1.771, "along c": 1.686}, "miller_ratio_pm_per_V": 0.099}, "structure": {"cell": {"a": 4.89, "b": 7.315, "c": 7.616}, "sites": [["Mo", "2a", 0, 0, 0.2112], ["P", "4c", 0.2434, 0.8875, 0.6406], ["O", "2a", 0, 0, 0.7256], ["O", "2b", 0, 0.5, 0.2941], ["O", "4c", 0.2144, 0.8886, 0.0766], ["O", "4c", 0.2214, 0.8792, 0.4466], ["O", "4c", 0.2515, 0.2079, 0.2644]], "relaxed_in": "r²SCAN+rVV10", "starting_structure": "a calculated one from the Alexandria database"}, "ground_state": {"method": "r²SCAN+rVV10", "program": "dft", "energy_above_hull_meV_per_atom": 0, "magnetic_order": "none"}, "run_times": {"this_property": ["r²SCAN DFPT Raman tensors and χ⁽²⁾ with their ground state (22 atoms, 24 k-points, 60-point k-mesh for the density and further k-points of its own for the field's response): 4.2 min on 16 vCPUs (Intel Xeon)."]}}